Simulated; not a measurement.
{"formula": "Ca5Sn3S11", "space_group": "P-1", "property": "electric field gradients and quadrupole couplings", "method": {"name": "r²SCAN+rVV10", "program": "dft", "known_error": "In our tests on 74 crystals, 83 quadrupole couplings of various elements lay typically 10% from the measured ones, and within 25% four times in five, though small ones can be far off."}, "notes": ["The gradients are for atoms at rest. Vzz is the tensor's principal value of largest size. A coupling is the size of eQVzz/h, for the isotope's tabulated quadrupole moment Q (Stone, IAEA, INDC(NDS)-0833, 2021). A site's number counts its element's sites in the structure's order.", "Spin–orbit coupling is left out, which can move the gradients at and beside Sn. In our tests it moved some heavy elements' by next to nothing, and Bi's in Bi₂Se₃ by over half.", "The remaining notes are on the crystal's structure and ground state.", "The gap in r²SCAN+rVV10 is typically 20 to 30% too narrow, by our tests."], "caution": "Some of these results are doubtful; see the notes after them.", "structure": {"cell": {"a": 8.588, "b": 8.55, "c": 13.541, "alpha": 83.1, "beta": 86.9, "gamma": 76.83}, "sites": [["Ca", "2i", 0.0702, 0.4911, 0.2402], ["Ca", "2i", 0.1363, 0.947, 0.7782], ["Ca", "2i", 0.3034, 0.2446, 0.9801], ["Ca", "2i", 0.3637, 0.184, 0.5361], ["Ca", "2i", 0.4349, 0.552, 0.7325], ["Sn", "2i", 0.15, 0.7086, 0.4665], ["Sn", "2i", 0.2287, 0.7068, 0.018], ["Sn", "2i", 0.3877, 0.998, 0.2577], ["S", "2i", 0.0168, 0.2133, 0.8925], ["S", "2i", 0.0745, 0.2336, 0.6367], ["S", "2i", 0.1274, 0.6866, 0.6413], ["S", "2i", 0.1779, 0.5888, 0.8729], ["S", "2i", 0.1647, 0.1446, 0.1695], ["S", "2i", 0.3032, 0.4677, 0.4044], ["S", "2i", 0.3551, 0.4667, 0.1171], ["S", "2i", 0.2932, 0.9274, 0.431], ["S", "2i", 0.3724, 0.9022, 0.9484], ["S", "2i", 0.4139, 0.2367, 0.7711], ["S", "2i", 0.4388, 0.8715, 0.6643]], "relaxed_in": "r²SCAN+rVV10", "starting_structure": "a calculated one from the Alexandria database"}, "values": {"sites": {"Ca1": {"Vzz_1e21_V_per_m2": -1.69, "asymmetry": 0.2, "isotope": "43Ca", "quadrupole_coupling_size_MHz": 1.67, "highest_NQR_line_MHz": 0.356}, "Ca2": {"Vzz_1e21_V_per_m2": -1.22, "asymmetry": 0.7, "isotope": "43Ca", "quadrupole_coupling_size_MHz": 1.2, "highest_NQR_line_MHz": 0.245}, "Ca3": {"Vzz_1e21_V_per_m2": -1.32, "asymmetry": 0.15, "isotope": "43Ca", "quadrupole_coupling_size_MHz": 1.31, "highest_NQR_line_MHz": 0.279}, "Ca4": {"Vzz_1e21_V_per_m2": 3.13, "asymmetry": 0.17, "isotope": "43Ca", "quadrupole_coupling_size_MHz": 3.09, "highest_NQR_line_MHz": 0.66}, "Ca5": {"Vzz_1e21_V_per_m2": 1.79, "asymmetry": 0.53, "isotope": "43Ca", "quadrupole_coupling_size_MHz": 1.76, "highest_NQR_line_MHz": 0.366}, "Sn1": {"Vzz_1e21_V_per_m2": 11.1, "asymmetry": 0.93}, "Sn2": {"Vzz_1e21_V_per_m2": 6.92, "asymmetry": 0.94}, "Sn3": {"Vzz_1e21_V_per_m2": 17.4, "asymmetry": 0.88}, "S1": {"Vzz_1e21_V_per_m2": 14.1, "asymmetry": 0.05, "Vzz_axis": "towards a neighbouring Sn", "isotope": "33S", "quadrupole_coupling_size_MHz": 23.6, "highest_NQR_line_MHz": 11.8}, "S2": {"Vzz_1e21_V_per_m2": 14.0, "asymmetry": 0.03, "Vzz_axis": "towards a neighbouring Sn", "isotope": "33S", "quadrupole_coupling_size_MHz": 23.5, "highest_NQR_line_MHz": 11.8}, "S3": {"Vzz_1e21_V_per_m2": 15.4, "asymmetry": 0.02, "Vzz_axis": "towards a neighbouring Sn", "isotope": "33S", "quadrupole_coupling_size_MHz": 25.8, "highest_NQR_line_MHz": 12.9}, "S4": {"Vzz_1e21_V_per_m2": 10.6, "asymmetry": 0.27, "Vzz_axis": "towards a neighbouring Sn", "isotope": "33S", "quadrupole_coupling_size_MHz": 17.7, "highest_NQR_line_MHz": 8.97}, "S5": {"Vzz_1e21_V_per_m2": 18.2, "asymmetry": 0.07, "Vzz_axis": "towards a neighbouring Sn", "isotope": "33S", "quadrupole_coupling_size_MHz": 30.6, "highest_NQR_line_MHz": 15.3}, "S6": {"Vzz_1e21_V_per_m2": 12.2, "asymmetry": 0.06, "Vzz_axis": "towards a neighbouring Sn", "isotope": "33S", "quadrupole_coupling_size_MHz": 20.5, "highest_NQR_line_MHz": 10.3}, "S7": {"Vzz_1e21_V_per_m2": 12.9, "asymmetry": 0.08, "Vzz_axis": "towards a neighbouring Sn", "isotope": "33S", "quadrupole_coupling_size_MHz": 21.7, "highest_NQR_line_MHz": 10.9}, "S8": {"Vzz_1e21_V_per_m2": -10.2, "asymmetry": 0.89, "Vzz_axis": "at 90° to its shortest bond (to Sn)", "isotope": "33S", "quadrupole_coupling_size_MHz": 17.2, "highest_NQR_line_MHz": 9.65}, "S9": {"Vzz_1e21_V_per_m2": 15.5, "asymmetry": 0.26, "Vzz_axis": "towards a neighbouring Sn", "isotope": "33S", "quadrupole_coupling_size_MHz": 26.0, "highest_NQR_line_MHz": 13.2}, "S10": {"Vzz_1e21_V_per_m2": 14.3, "asymmetry": 0.27, "Vzz_axis": "towards a neighbouring Sn", "isotope": "33S", "quadrupole_coupling_size_MHz": 24.0, "highest_NQR_line_MHz": 12.1}, "S11": {"Vzz_1e21_V_per_m2": 11.7, "asymmetry": 0.17, "Vzz_axis": "towards a neighbouring Sn", "isotope": "33S", "quadrupole_coupling_size_MHz": 19.7, "highest_NQR_line_MHz": 9.89}}}, "ground_state": {"method": "r²SCAN+rVV10", "program": "dft", "energy_above_hull_meV_per_atom": 89, "magnetic_order": "none"}, "notes_on_the_results": {"notes": ["By Löwdin's projections, S3's p orbital along the axis of Vzz holds 1.31 electrons, and the two across it 1.75 each on average; S5's p orbital along the axis of Vzz holds 1.27 electrons, and the two across it 1.74 each on average; S9's p orbital along the axis of Vzz holds 1.33 electrons, and the two across it 1.74 each on average. These counts move charge from anions to cations, so they compare only between sites with like neighbours, and to about 0.03 electron. In our tests such counts followed large changes of a gradient, but not always those of about 10%.", "Where the asymmetry is near 1, Vzz's sign and axis say little.", "The remaining notes are on the crystal's structure and ground state.", "The crystal's relaxation moved far from the starting structure."]}, "run_times": {"this_property": ["r²SCAN+rVV10 single point with electric field gradients (38 atoms, 48 k-points): 39 s on 16 vCPUs (Intel Xeon).", "r²SCAN+rVV10 single point (38 atoms, 48 k-points): 41 s on 16 vCPUs (AMD EPYC).", "Together these used 21 vCPU-minutes."]}}